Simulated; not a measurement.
{"formula": "PdCu5Ge2", "space_group": "Pbam", "property": "Bader charges", "method": {"name": "r²SCAN, with Bader's analysis of the density", "program": "our DFT code", "known_error": "In our tests on over 100 crystals, our DFT code's and VASP's mean charges of an element differed by 0.01 e in the median, and by about 0.3 e at most, in perchlorates, where our DFT code's match a calculation with all the electrons."}, "notes": ["A Bader charge is not an oxidation state: in a salt it's usually smaller, and in an alloy it also counts how the atoms share the space.", "Our own script averages the atoms' charges, and gives any maximum of the density on a bond between two like atoms of a non-metal or metalloid to those atoms.", "Electrons between the atoms, as in an electride, count as an atom's unless the density has a maximum there."], "values": {"mean_charges_e": {"Pd": -0.43, "Cu": 0.08, "Ge": 0.01}, "mean_basin_volumes_Å3": {"Pd": 15.7, "Cu": 11.5, "Ge": 14.6}}, "structure": {"cell": {"a": 5.288, "b": 10.54, "c": 3.679}, "sites": [["Pd", "2a", 0, 0, 0], ["Cu", "2c", 0, 0.5, 0], ["Cu", "4g", 0.0077, 0.2538, 0], ["Cu", "4h", 0.2368, 0.6315, 0.5], ["Ge", "4h", 0.2488, 0.876, 0.5]], "relaxed_in": "r²SCAN", "starting_structure": "a calculated one from the Alexandria database"}, "ground_state": {"method": "r²SCAN", "program": "our DFT code", "energy_above_hull_meV_per_atom": 61, "magnetic_order": "none"}, "run_times": {"this_property": ["Our DFT code, r²SCAN single point with Bader charges (16 atoms, 420 k-points): 64 s on 16 vCPUs (Intel Xeon)."]}}